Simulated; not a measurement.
{"formula": "La3Ru2Al3", "space_group": "C2/m", "property": "relaxed structure and formation energy", "method": {"name": "r²SCAN", "program": "dft", "known_error": "On alloys and other crystals with few anions or none in our tests, it missed measured formation enthalpies by 0.05 eV per atom and volumes by 1.5% on average. Its competing phases and elements may have used any of our builds. Put on one zero, their energies agreed within 0.13 meV per atom in nine of ten, but about one magnetic run in fifty ended in another state."}, "notes": ["A learned potential took the relaxation's first steps, and DFT finished it. No distortion of lower symmetry was looked for, except any that an order of spins or orbitals brings, so the crystal may be unstable against one.", "The hull is built from a list of measured and predicted phases of these elements, in the same method. Most of those were relaxed by a learned potential and then loosely by DFT, which in a few left the potential's cell as it was.", "In our tests the cohesive energies of 22 transition metals missed by 0.4 eV per atom on average, and a compound carries its elements' errors in proportion.", "The states at the Fermi level are averaged over about 0.1 eV.", "A label such as La1 counts that element's sites, in the structure's order.", "The formation energy is relative to double hcp La, hcp Ru and fcc Al.", "Our list of phases has no other structure of this formula, so none was compared."], "structure": {"cell": {"a": 16.12, "b": 4.687, "c": 5.104, "beta": 97.93}, "sites": [["La", "2a", 0, 0, 0], ["La", "4i", 0.1637, 0, 0.5605], ["Ru", "4i", 0.2053, 0, 0.0926], ["Al", "2d", 0, 0.5, 0.5], ["Al", "4i", 0.3556, 0, 0.9621]], "relaxed_in": "r²SCAN", "before_relaxation": {"source": "a calculated one from the Open Quantum Materials Database", "space_group": "C2/m", "cell": {"a": 16.093, "b": 4.67, "c": 5.153, "beta": 98.3}, "sites": [["La", "2a", 0, 0, 0], ["La", "4i", 0.1631, 0, 0.5682], ["Ru", "4i", 0.2067, 0, 0.094], ["Al", "2d", 0, 0.5, 0.5], ["Al", "4i", 0.3573, 0, 0.9504]]}}, "values": {"formation_energy_eV_per_atom": -0.473, "energy_above_hull_meV_per_atom": 75, "cohesive_energy_eV_per_atom": 4.87, "band_gap_eV": 0.0, "states_at_fermi_level_per_eV_per_atom": 0.5, "unenhanced_sommerfeld_coefficient_mJ_per_K2_per_mol_of_atoms": 1.19, "density_g_per_cm3": 6.09, "volume_Å3_per_atom": 23.87, "magnetic_order": "none", "dimensions_of_bonding": 3, "is_polar": false, "nearest_neighbours_Å": {"Ru–Al": 2.54, "La–Ru": 2.57, "Al–Al": 3.35}, "neighbours": {"La1": "2 Ru at 3.28 Å, 8 Al (4 at 3.29 and 4 at 3.46 Å) and 4 La (2 at 3.61 and 2 at 3.69 Å)", "La2": "4 Ru (1 at 2.57, 1 at 2.71 and 2 at 3.47 Å, the nearest two 151° apart), 7 Al at 3.43 to 3.53 Å and 4 La (1 at 3.61, 1 at 3.69 and 2 at 3.75 Å)", "Ru": "3 Al (2 at 2.54 and 1 at 2.60 Å), 5 La (2 at 2.57 to 2.71 and 3 at 3.28 to 3.47 Å) and 2 Ru at 2.97 Å", "Al1": "2 Al at 3.35 Å and 8 La (4 at 3.46 and 4 at 3.51 Å)", "Al2": "3 Ru (2 at 2.54 and 1 at 2.60 Å) and 2 La at 3.29 Å"}, "lowest_mixture_of_other_formulas": [{"formula": "La5Ru3Al2", "space_group": "I2_13", "share_of_atoms": 0.481, "formation_energy_eV_per_atom": -0.475, "structure_is_from": "the Materials Project"}, {"formula": "La2RuAl3", "space_group": "P6_3/mmc", "share_of_atoms": 0.404, "formation_energy_eV_per_atom": -0.572, "structure_is_from": "Alexandria"}, {"formula": "RuAl2", "space_group": "Fddd", "share_of_atoms": 0.115, "formation_energy_eV_per_atom": -0.769, "structure_is_from": "the Materials Project"}], "energy_above_that_mixture_meV_per_atom": 75}, "notes_on_the_results": {"notes": ["No lower state came from starting with parallel or opposed spins."]}, "run_times": {"relaxation_and_ground_state": ["The learned potential PET-MAD, first guess at the structure, which DFT may not use (8 atoms): 23 s on 4 vCPUs (AMD EPYC).", "r²SCAN single point, 3 runs (8 atoms): from 12 s (192 k-points, light settings) to 15 s (60 k-points, spin-polarised) on 4 vCPUs (AMD EPYC), summing to 40 s.", "r²SCAN single point, 9 runs: from 9 s (8 atoms, 196 k-points, spin-polarised, light settings) to 18 s (16 atoms, 98 k-points, spin-polarised, light settings) on 16 vCPUs (AMD EPYC), summing to 1.7 min.", "r²SCAN relaxation (8 atoms, 192 k-points, 6 steps): 11 s on 16 vCPUs (AMD EPYC).", "r²SCAN single point with band energies (8 atoms, 240 k-points, bands at 311 k-points): 12 s on 16 vCPUs (AMD EPYC).", "Together these used 38 vCPU-minutes."]}}